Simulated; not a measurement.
{"material": "ZrO2 with Be on 3.12% of the cation sites and compensating vacancies on 1.56% of the O sites, as a (001) film at +2% biaxial strain", "wanted": "its permittivity, stiffness and piezoelectric constants", "series": ["ZrO2 with 1 X on cation sites and 1 anion vacancy, in a cell of 32 formula units, as a (001) film at +2% strain: the element X changes", "Fluorite oxides with 1 Be on cation sites and 1 anion vacancy, in a cell of 32 formula units, as a (001) film at +2% strain: the host changes", "ZrO2 with 1 Be on cation sites and 1 anion vacancy, in a cell of 32 formula units, as a (001) film: the strain changes"], "method": "Plane-wave PAW DFT in our DFT code, at 0 K, in a neutral periodic cell of 32 formula units, Zr31BeO63, with a smooth cutoff centred at 570 eV (510 in HSE06). Structures were searched with the learned potential PET-MAD, and relaxed on the forces of r²SCAN+rVV10. The cations are in one fixed quasi-random arrangement. Vacancies and guest anions are on the lowest sites that a search of each stress-free phase found. The search for the tetragonal phase leans against forms in which Hf and Zr lose their eighth bond, so such a form can lie lower. The film is a bulk cell with no surfaces, whose plane is held at this strain from the same composition's stress-free polar phase (positive is tensile). It can stretch and shear out of that plane. The other phases are clamped to that plane, each in the lowest of the orientations that fit it best. One that wasn't found may last in an orientation that fits less well. Values in r²SCAN, PBEsol and LDA are each relaxed again in that functional, on its own lattice. Gaps are between the last filled and the first empty level on four k-points that include Γ, after a search for lower electronic states, and HSE06's are on the r²SCAN+rVV10 structures. Optical permittivities and Born charges are by perturbation theory, on k-points that our DFT code refines. The ions' harmonic response, the stiffness and the Berry phases are by finite differences on the k-point (¼, ¼, ¼).", "definitions": "Permittivities are relative and at fixed strain, stiffnesses are at fixed field, and piezoelectric constants are the proper ones. All are those of one domain, with no part from moving walls, hopping defects or a change of phase. Axes 1, 2 and 3 are x, y and z, which lie along or near each cell's a, b and c. In the polar phase a is the long axis, and c points along the polarisation as counted from the fluorite structure. The tetragonal phase has a cell like the fluorite's, and its fourfold axis is that of its largest shift, which is usually a. d33f is along the normal of the film, with the plane across it clamped. A mean is a third of the trace. Stiffnesses are the slopes of the stress in the strained state, and C13 is that of σ3. The effective polar frequency is that at which one vibration with all the Born charges' strength would give the ions' part of the permittivity. The shifts are means along axis 3, for a field or a strain along it, and linearity is tested only there. Coordinations are Hoppe's effective ones.", "known_errors": ["Mean errors of r²SCAN+rVV10 against measurements at room temperature, with marks that were set beforehand: monoclinic and polar fluorites' static permittivity, 17% on 4 values (mark 25%); bulk yttria-stabilised zirconia's static permittivity, 21% on 4 values (mark 20%) and 44% on 1 change with doping, which misses; doped tetragonal and cubic films' static permittivity, 41% on 6 values (mark 25%), which misses; yttria-stabilised zirconia's optical permittivity, 9% on 1 value (mark 10%).", "For HfO2 and its alloys alone, the sizes were off by these amounts: static permittivity −31 to +145% (8 values).", "For ZrO2 and its alloys alone, the sizes were off by these amounts: static permittivity −11 to +27% (6 values); optical permittivity +9% (1 value).", "Laboratories differ by up to about half on these permittivities. Stiffnesses, piezoelectric constants, strained films and uncompensated vacancies weren't checked against measurements.", "Against denser k-meshes, in one or two doped cells, the semilocal permittivities, stiffnesses and e33 moved by 0.2% at most, and the shears' e by under 2%, but the one k-point splits tetragonal HfO2's two equal principal values by up to 6%.", "In 16 polar cells VASP, along our DFT code's patterns of shifts, differed on average by 2.9% in the ions' part of ε33, 3.7% in e33 and 0.6% in C33.", "In 3 doped hafnias, the standard deviation between two or three quasi-random arrangements was 0 to 2% in the monoclinic phase's mean static permittivity, 1 to 5% in the polar one's, 18 to 39% in the tetragonal one's and 7 to 43% in e33.", "In 5 doped zirconias, the standard deviation between two or three quasi-random arrangements was 0 to 1% in the monoclinic phase's mean static permittivity, 1 to 10% in the polar one's, 2 to 7% in the tetragonal one's and 3 to 32% in e33."], "doubts": ["Some of these results are doubtful; see the notes after them."], "phases": {"polar orthorhombic (Pca2₁)": {"mean_static_permittivity": {"r²SCAN+rVV10": 29.9, "r²SCAN": 29.5, "PBEsol": 29.8, "LDA": 27.6}, "static_permittivity_normal_to_the_film": {"r²SCAN+rVV10": 34.5, "r²SCAN": 32.8, "PBEsol": 32.1, "LDA": 29.8}, "static_permittivity_11_22_33": {"r²SCAN+rVV10": [23.5, 31.9, 34.5], "r²SCAN": [22.6, 33.0, 32.8], "PBEsol": [24.0, 33.3, 32.1], "LDA": [23.0, 30.1, 29.8]}, "mean_optical_permittivity": {"r²SCAN+rVV10": 4.95, "r²SCAN": 4.91, "PBEsol": 5.4, "LDA": 5.39}, "e33_C_per_m2": {"r²SCAN+rVV10": -3.34, "r²SCAN": -2.44, "PBEsol": -2.51, "LDA": -2.74}, "e31_C_per_m2": {"r²SCAN+rVV10": -2.89, "r²SCAN": -3.44, "PBEsol": -2.78, "LDA": -2.04}, "e32_C_per_m2": {"r²SCAN+rVV10": -2.84, "r²SCAN": -2.37, "PBEsol": -2.2, "LDA": -2.05}, "e15_C_per_m2": {"r²SCAN+rVV10": 0.05, "r²SCAN": -0.36, "PBEsol": -0.28, "LDA": -0.1}, "e24_C_per_m2": {"r²SCAN+rVV10": 0.62, "r²SCAN": 0.5, "PBEsol": 0.55, "LDA": 0.61}, "d33f_pm_per_V": {"r²SCAN+rVV10": -16.16, "r²SCAN": -9.65, "PBEsol": -9.1, "LDA": -9.34}, "C11_C22_C33_GPa": {"r²SCAN+rVV10": [233, 325, 302], "r²SCAN": [186, 327, 324], "PBEsol": [229, 323, 309], "LDA": [288, 345, 314]}, "C23_C13_C12_GPa": {"r²SCAN+rVV10": [85, 66, 70], "r²SCAN": [96, 51, 49], "PBEsol": [96, 69, 70], "LDA": [104, 94, 99]}, "C44_C55_C66_GPa": {"r²SCAN+rVV10": [74, 39, 88], "r²SCAN": [72, 37, 77], "PBEsol": [70, 47, 82], "LDA": [76, 62, 96]}, "gap_eV": {"r²SCAN+rVV10": 4.01, "r²SCAN": 4.14, "PBEsol": 3.64, "LDA": 3.58, "HSE06": 5.15}, "lattice_constants_A": {"r²SCAN+rVV10": [5.375, 5.179, 5.019], "r²SCAN": [5.391, 5.191, 5.04], "PBEsol": [5.358, 5.17, 5.007], "LDA": [5.312, 5.135, 4.96]}, "what_explains_them_in_r²SCAN+rVV10": {"angles_deg": [90.5, 90.4, 90.0], "volume_per_cation_site_A3": 34.92, "density_g_per_cm3": 5.713, "by_element": {"Be": {"coordination": 3.0, "bond_A": 1.565, "bader_charge_e": 1.75, "mean_born_charge_e": 1.96, "shift_against_O_pm_per_MV_per_cm": 0.19, "shift_against_O_pm_per_percent_of_strain": -0.16}, "Zr": {"coordination": 6.4, "bond_A": 2.149, "bader_charge_e": 2.69, "mean_born_charge_e": 5.35, "shift_against_O_pm_per_MV_per_cm": 1.3, "shift_against_O_pm_per_percent_of_strain": -2.12}, "O": {"coordination": 3.2, "bond_A": 2.124, "bader_charge_e": -1.35, "mean_born_charge_e": -2.66}}, "mean_stress_in_the_plane_GPa": 7.4, "anions'_mean_polar_shift_A": 0.235, "vacancies'_and_guest_anions'_sites": [{"what": "anion vacancy", "bonded_sites": ["Be", "Zr", "Zr", "Zr"], "nearest_dopant_A": 2.2}], "effective_polar_frequency_per_cm": 268, "ions'_part_of_the_permittivity_33": {"linear": 29.6, "between fields of ±1 MV/cm": 28.9}, "with_the_ions_clamped": {"e33_C_per_m2": 0.57, "C33_GPa": 403}, "ions'_part_of_e33_C_per_m2": {"linear": -3.91, "between strains of ±0.5%": -3.76}}}, "tetragonal (P4₂/nmc)": {"orientation": "It has its fourfold axis in the film's plane.", "mean_static_permittivity": {"r²SCAN+rVV10": 29.7, "LDA": 30.5}, "static_permittivity_normal_to_the_film": {"r²SCAN+rVV10": 33.3, "LDA": 35.1}, "static_permittivity's_principal_values": {"r²SCAN+rVV10": [17.7, 32.2, 39.3], "LDA": [18.3, 34.4, 39.0]}, "mean_optical_permittivity": {"r²SCAN+rVV10": 4.85, "LDA": 5.27}, "gap_eV": {"r²SCAN+rVV10": 4.56, "LDA": 4.11, "HSE06": 5.71}, "lattice_constants_A": {"r²SCAN+rVV10": [5.375, 5.179, 5.055], "LDA": [5.312, 5.135, 5.003]}, "share_of_Hf_and_Zr_with_eight_bonds_of_those_that_vacancies_allow": {"r²SCAN+rVV10": 0.29, "LDA": 0.37}, "no_value": {"r²SCAN": "It distorted past our own limits for counting it as that phase. It ended 0.44 Å rms from the pure tetragonal phase, with 1 atom over 0.7 Å from its sites, and 15% of the way to the antipolar phase.", "PBEsol": "It distorted past our own limits for counting it as that phase. It ended 0.46 Å rms from the pure tetragonal phase, with 1 atom over 0.7 Å from its sites, and 16% of the way to the antipolar phase."}, "what_explains_them_in_r²SCAN+rVV10": {"angles_deg": [91.7, 87.6, 90.0], "volume_per_cation_site_A3": 35.13, "density_g_per_cm3": 5.679, "by_element": {"Be": {"coordination": 3.9, "bond_A": 1.677, "bader_charge_e": 1.76, "mean_born_charge_e": 2.05, "shift_against_O_pm_per_MV_per_cm": 1.36}, "Zr": {"coordination": 6.0, "bond_A": 2.133, "bader_charge_e": 2.68, "mean_born_charge_e": 5.25, "shift_against_O_pm_per_MV_per_cm": 1.28}, "O": {"coordination": 3.0, "bond_A": 2.111, "bader_charge_e": -1.35, "mean_born_charge_e": -2.62}}, "mean_stress_in_the_plane_GPa": 6.6, "anions'_mean_tetragonal_shift_along_a_b_c_A": [0.36, 0.03, 0.03], "vacancies'_and_guest_anions'_sites": [{"what": "anion vacancy", "bonded_sites": ["Be", "Zr", "Zr", "Zr"], "nearest_dopant_A": 2.1}], "effective_polar_frequency_per_cm": 264, "ions'_part_of_the_permittivity_33": {"linear": 28.4, "between fields of ±1 MV/cm": 28.6}}}, "monoclinic (P2₁/c)": {"orientation": "It has its long axis (when stress-free) in the film's plane and its twofold axis in the film's plane.", "mean_static_permittivity": {"r²SCAN+rVV10": 19.3, "r²SCAN": 19.8, "PBEsol": 20.2, "LDA": 19.0}, "static_permittivity_normal_to_the_film": {"r²SCAN+rVV10": 21.4, "r²SCAN": 21.9, "PBEsol": 22.4, "LDA": 21.2}, "static_permittivity's_principal_values": {"r²SCAN+rVV10": [16.3, 20.2, 21.4], "r²SCAN": [16.7, 20.8, 21.9], "PBEsol": [17.1, 21.1, 22.4], "LDA": [16.1, 19.8, 21.2]}, "mean_optical_permittivity": {"r²SCAN+rVV10": 4.78, "r²SCAN": 4.76, "PBEsol": 5.2, "LDA": 5.19}, "gap_eV": {"r²SCAN+rVV10": 4.03, "r²SCAN": 4.09, "PBEsol": 3.6, "LDA": 3.56, "HSE06": 5.16}, "lattice_constants_A": {"r²SCAN+rVV10": [5.375, 5.179, 5.132], "r²SCAN": [5.391, 5.191, 5.144], "PBEsol": [5.358, 5.17, 5.124], "LDA": [5.312, 5.135, 5.086]}, "what_explains_them_in_r²SCAN+rVV10": {"angles_deg": [90.1, 99.3, 90.0], "volume_per_cation_site_A3": 35.24, "density_g_per_cm3": 5.661, "by_element": {"Be": {"coordination": 3.0, "bond_A": 1.572, "bader_charge_e": 1.76, "mean_born_charge_e": 2.01, "shift_against_O_pm_per_MV_per_cm": 0.42}, "Zr": {"coordination": 6.6, "bond_A": 2.138, "bader_charge_e": 2.68, "mean_born_charge_e": 5.27, "shift_against_O_pm_per_MV_per_cm": 0.64}, "O": {"coordination": 3.3, "bond_A": 2.111, "bader_charge_e": -1.35, "mean_born_charge_e": -2.62}}, "mean_stress_in_the_plane_GPa": 0.9, "vacancies'_and_guest_anions'_sites": [{"what": "anion vacancy", "bonded_sites": ["Be", "Zr", "Zr"], "nearest_dopant_A": 2.0}], "effective_polar_frequency_per_cm": 349, "ions'_part_of_the_permittivity_33": {"linear": 16.5, "between fields of ±1 MV/cm": 16.6}}}}, "changes": {"from": "ZrO2 with Be on 3.12% of the cation sites and compensating vacancies on 1.56% of the O sites, as a (001) film at 0% biaxial strain", "the polar phase's static permittivity normal to the film": {"r²SCAN+rVV10": 3.9, "r²SCAN": 0.3, "PBEsol": 1.6, "LDA": 1.7, "methods_agree_on_the_sign": "too close to tell"}, "the polar phase's e33, in C/m²": {"methods_agree_on_the_sign": "yes"}, "the polar phase's d33 with its plane clamped, in pm/V": {"methods_agree_on_the_sign": "yes"}, "the tetragonal phase's static permittivity normal to the film, with its fourfold axis in the film's plane": {"r²SCAN+rVV10": -18.8, "LDA": -16.8, "methods_agree_on_the_sign": "yes", "note": "In at least one method the other case's tetragonal cell is far from its pure phase."}}, "r²SCAN+rVV10_structure_of_the_polar_phase": {"cell_A": [[10.75, 0.0, 0.0], [0.0, 10.358, 0.0], [-0.069, -0.096, 10.036]], "fractional_positions": {"Be": "0.9530 0.0942 0.9929", "Zr": "0.9857 0.9941 0.5016; 0.9948 0.7364 0.7369; 0.0153 0.7596 0.2436; 0.9852 0.4855 0.0061; 0.9855 0.4893 0.4961; 0.0142 0.2561 0.7509; 0.0158 0.2510 0.2475; 0.7724 0.9887 0.7575; 0.7714 0.9861 0.2423; 0.7383 0.7556 0.0026; 0.7391 0.7601 0.5007; 0.7655 0.4878 0.7542; 0.7651 0.4925 0.2484; 0.7305 0.2558 0.0011; 0.7381 0.2532 0.4982; 0.4831 0.9887 0.0019; 0.4914 0.9893 0.4979; 0.5175 0.7504 0.7478; 0.5166 0.7524 0.2524; 0.4863 0.4879 0.0052; 0.4878 0.4893 0.5009; 0.5172 0.2551 0.7477; 0.5155 0.2510 0.2513; 0.2734 0.0039 0.7411; 0.2653 0.9866 0.2496; 0.2429 0.7444 0.0074; 0.2362 0.7577 0.5065; 0.2628 0.4959 0.7543; 0.2641 0.4901 0.2558; 0.2358 0.2538 0.0015; 0.2349 0.2585 0.5000", "O": "0.8581 0.8386 0.8629; 0.8898 0.8639 0.6208; 0.8631 0.8639 0.3777; 0.8743 0.8375 0.1317; 0.9322 0.5790 0.8284; 0.8309 0.6063 0.5908; 0.9323 0.5939 0.3242; 0.8166 0.5830 0.0698; 0.8597 0.3510 0.8762; 0.8915 0.3611 0.6246; 0.8596 0.3620 0.3764; 0.8876 0.3552 0.1281; 0.9368 0.0936 0.8372; 0.8242 0.0975 0.5849; 0.9320 0.0946 0.3289; 0.8258 0.0951 0.0711; 0.6053 0.8833 0.8757; 0.6439 0.8905 0.6266; 0.6140 0.8858 0.3753; 0.6365 0.8923 0.1236; 0.6768 0.6469 0.8259; 0.5731 0.6537 0.5755; 0.6844 0.6532 0.3292; 0.5715 0.6509 0.0806; 0.6094 0.3873 0.8753; 0.6426 0.3889 0.6240; 0.6100 0.3858 0.3757; 0.6367 0.3876 0.1261; 0.6818 0.1521 0.8256; 0.5704 0.1564 0.5716; 0.6847 0.1518 0.3230; 0.5694 0.1533 0.0741; 0.3390 0.8727 0.8810; 0.3938 0.8621 0.6274; 0.3622 0.8555 0.3777; 0.3946 0.8535 0.1258; 0.4223 0.6026 0.8372; 0.3223 0.5977 0.5828; 0.4341 0.5896 0.3285; 0.3225 0.5873 0.0829; 0.3584 0.3635 0.8775; 0.3896 0.3622 0.6287; 0.3608 0.3575 0.3784; 0.3903 0.3549 0.1275; 0.4353 0.0964 0.8252; 0.3243 0.0948 0.5683; 0.4352 0.0868 0.3221; 0.3181 0.0911 0.0771; 0.1356 0.8862 0.6528; 0.1137 0.8898 0.3833; 0.1511 0.8721 0.1275; 0.1697 0.6680 0.8279; 0.0713 0.6534 0.5700; 0.1852 0.6524 0.3320; 0.0719 0.6461 0.0791; 0.1107 0.3899 0.8752; 0.1407 0.3927 0.6252; 0.1109 0.3853 0.3756; 0.1410 0.3869 0.1273; 0.1841 0.1573 0.8222; 0.0732 0.1557 0.5767; 0.1829 0.1531 0.3225; 0.0628 0.1609 0.0660"}}, "notes_on_the_results": {"doubts": ["The polar phase's softest strain has a modulus of 32 GPa in r²SCAN+rVV10, 32 GPa in r²SCAN, 42 GPa in PBEsol and 57 GPa in LDA, so the constants d that involve it are uncertain.", "In every method the tetragonal cell has distorted with the cell's own period, and only 29 to 37% of the Hf and Zr that could have eight bonds keep them. That can halve its permittivity."]}, "run_times": ["one phase's search with PET-MAD, and its r²SCAN+rVV10 relaxations in our DFT code, 6 runs (95 atoms): 402 to 1,443 s each on 8 vCPUs (AMD EPYC).", "one phase's r²SCAN+rVV10 relaxations in our DFT code as a clamped film, with starts and steps from PET-MAD, 3 runs (95 atoms): 172 to 241 s each on 8 vCPUs (AMD EPYC, Intel Xeon).", "r²SCAN+rVV10 relaxations and responses to fields and strains, for 3 phases, in our DFT code (95 atoms): 5,333 s on 16 vCPUs (AMD EPYC).", "the phases relaxed again in r²SCAN, in our DFT code, with steps from PET-MAD (95 atoms): 368 s on 8 vCPUs (Intel Xeon).", "r²SCAN relaxations and responses to fields and strains, for 2 phases, in our DFT code (95 atoms): 964 s on 16 vCPUs (AMD EPYC).", "the phases relaxed again in PBEsol, in our DFT code, with steps from PET-MAD (95 atoms): 148 s on 8 vCPUs (AMD EPYC).", "PBEsol relaxations and responses to fields and strains, for 2 phases, in our DFT code (95 atoms): 637 s on 16 vCPUs (Intel Xeon).", "the phases relaxed again in LDA, in our DFT code, with steps from PET-MAD (95 atoms): 171 s on 8 vCPUs (AMD EPYC).", "LDA relaxations and responses to fields and strains, for 3 phases, in our DFT code (95 atoms): 772 s on 16 vCPUs (AMD EPYC).", "HSE06 single points in our DFT code, with a search for lower electronic states (95 atoms): 25 s on one H100."]}